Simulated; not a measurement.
{"formula": "In2O3", "crystal": "In2O3", "space_group": "Ia-3", "property": "how much a point defect lowers the lattice thermal conductivity", "of": {"defect": "Mg on In's site", "site": "24d (0.2838, 0, 0.25)", "charge": 1, "unpaired_electrons": 0, "guest's_distance_from_that_site_in_r²SCAN_Å": 0.22, "masses_amu": {"Mg": 24.3, "In": 114.8}, "1e20_per_cm3_as_percent_of_the_atoms": 0.13}, "series": ["Defects on In's site in In2O3, at a charge of +1, as scatterers of heat", "Mg on In's site in In2O3, at each charge, as a scatterer of heat", "Mg on In's site in different crystals, at a charge of +1, as a scatterer of heat"], "method": {"programs": "VASP 6.6.1 for the forces, phono3py 4.13 for three-phonon scattering and the Boltzmann equation, FourPhonon 1.3 for four-phonon scattering, and our own scripts for the sum over the three lowest branches, isotope scattering (by Tamura's formula), relaxations, force constants and T-matrix", "steps": ["The defect's spin and starting structure were taken from a separate search of ours in VASP, among several structures.", "It was relaxed in r²SCAN in supercells of 80 and 160 sites, and from r²SCAN's structure in HSE06 and in PBEsol in 80, each at that method's own lattice constants, in a uniform background charge. Its distances and stretching constants are given for the large supercell in r²SCAN, and for the small one in the other two.", "In each of those, force constants were calculated for the guest and its first neighbours, and for any far-moved or spin-bearing atoms and their neighbours, by moves of ±0.02 Å, with symmetry used for equivalent atoms. In r²SCAN's small supercell that was done for the nearest 17 atoms, out to about the second neighbours, and every method takes the outer ones' part from there. In r²SCAN's large supercell it was also done for 4 atoms at the ends of the bonds beyond those that the strain weakens most, and every method takes their part from there. HSE06 and PBEsol take the change from the small supercell to the large one from r²SCAN. Further out, to about 9 Å, the change in the force constants comes from the defect's strain and the pure crystal's third-order constants.", "Each phonon's rate of scattering is the T-matrix's, which holds to all orders for one defect in an endless crystal (after Mingo and others, 2010). It's averaged over the defect's orientations, multiplied by the concentration, and added to the phonon's other rates. A rate that is given for a frequency is a weighted mean over the phonons within about 12% of it, each scaled to it as the fourth power (or within about 20% and as the square, for the pure crystal's). So near a sharp resonance it can be far from the rate at that very frequency. Mass and bonds interfere, so their separate parts don't add up to the whole. A resonance here is a frequency at which one scattering channel's phase shift rises through an odd multiple of π/2, where that channel scatters as strongly as it can. It may be sharp or very broad, and is counted only if the shift goes on by at least 0.1π before it falls back. The shifts are found with the crystal's spectrum smoothed over about 0.2% of its highest frequency, so a resonance that needs a sharper feature of that spectrum, such as a flat band's edge, isn't counted. In 200 tests on coarser grids of frequencies and wavevectors, 96% gave the same result within 3%. In the others the lowest resonance moved by up to 60%, or was found on only one grid.", "The pure crystal was relaxed in each method, at 0 K and with no thermal expansion. HSE06's was relaxed in r²SCAN with the hybrid's change in the forces and stress added, as found in a supercell of 80 atoms.", "Its harmonic force constants come from moving each atom by ±0.02 Å, in r²SCAN in a supercell of 160 atoms. HSE06's and PBEsol's are those, plus the method's own difference from r²SCAN in 80 atoms. Each supercell has one k-point, away from Γ, and a cutoff of 420 eV. The dipoles' long-range part has VASP's Born charges in PBEsol, and the electronic permittivity in r²SCAN from our DFT code. It's multiplied by 1.06 in HSE06 and 0.88 in PBEsol, as fitted to their distant force constants.", "Its third- and fourth-order constants were fitted to the forces in small, randomly shaken supercells, in r²SCAN and in PBEsol. HSE06 has no fit of its own. It takes r²SCAN's, with the third order multiplied by 1.03, the ratio of the two methods' cubic forces in one shaken supercell.", "The conductivity is the lattice's alone, with three-phonon, four-phonon and natural isotope scattering, and is a mean over directions unless one is named. Relaxation times were summed over a mesh of 343 wavevectors, except in the three lowest branches, which our own script summed over 6,000 distinct ones that crowd towards Γ. There the three- and four-phonon rates are interpolated, with the three-phonon ones near Γ calculated on meshes two and four times as fine. For longer waves than were calculated, both are taken to fall as the square of the frequency. What the full solution of the Boltzmann equation adds to the relaxation times' result was taken from a mesh of 125 wavevectors, and the tunnelling between branches was added."], "known_error": "This method missed our pass mark against measurements at 300 K. For 11 impurities that give few free carriers, r²SCAN's added thermal resistivity is typically off by a factor of 1.6, either way, where the mark was 1.5. The worst three are off by 2.5 to 3, and the conductivity itself typically by 22%. Of 21 pairs of their samples that differ clearly, 15 are in the right order. A twelfth impurity gave no result. No oxide is in that check. It's much worse for dopants that give free carriers. For five in Si, 3C-SiC and GaN, the measured added resistivity is typically four times r²SCAN's, and can be far more, probably because the carriers' own scattering is left out. So these values aren't those of a crystal with that many free carriers. The change in the force constants is cut off beyond the nearest atoms, in every method alike. Against r²SCAN's own forces for a frozen sound wave, on ten dopants, that put the bonds' part of the scattering off by about 10% in the middle of the acoustic band, and by a typical factor of 1.5 (2.7 at worst) at the lowest frequencies tested, either way. Against published calculations of 12 defects, r²SCAN's added resistivity is within 40% for nine. For three shallow dopants it's about two to four times smaller than theirs, which we haven't explained."}, "results": {"r²SCAN": {"mean_conductivity_at_300_K_without_free_carriers_W_per_m_K": {"pure": 12.9, "1e17 per cm³": 12.9, "1e18 per cm³": 12.9, "1e19 per cm³": 12.6, "1e20 per cm³": 10.9, "1e21 per cm³": 6.42}, "defects_per_cm3_that_lower_it_by": {"a tenth": 5.9e+19, "half": 9.9e+20}, "with_1e20_defects_per_cm3": {"fall_at_300_K_percent": 15, "added_thermal_resistivity_at_300_K_m_K_per_kW": 14, "conductivity_at_300_K_with_part_of_the_scattering_W_per_m_K": {"the change of mass alone": 12.3, "the change of the bonds alone": 11.1}, "other_conductivities_W_per_m_K": {"at 200 K": {"pure": 22.4, "with_defects": 17.1}, "at 400 K": {"pure": 9.29, "with_defects": 8.27}, "at 600 K": {"pure": 6.12, "with_defects": 5.7}, "with boundaries that limit free paths to 20 nm, at 300 K": {"pure": 3.85, "with_defects": 3.38}, "with boundaries that limit free paths to 100 nm, at 300 K": {"pure": 6.41, "with_defects": 5.38}, "with boundaries that limit free paths to 1000 nm, at 300 K": {"pure": 10.1, "with_defects": 8.44}}, "below_which_half_of_the_heat_is_carried_by_relaxation_times_at_300_K": {"frequency_THz": {"pure": 1.6}, "free_path_nm": {"pure": 140}}, "mean_scattering_rates_of_phonons_at_300_K_per_ns": {"0.5 THz": {"by_the_defects": 0.06, "by_their_mass_alone": 0.0095, "by_their_bonds_alone": 0.051, "in_the_pure_crystal": 4.0}, "1 THz": {"by_the_defects": 0.93, "by_their_mass_alone": 0.14, "by_their_bonds_alone": 0.81, "in_the_pure_crystal": 14}, "1.5 THz": {"by_the_defects": 4.9, "by_their_mass_alone": 0.67, "by_their_bonds_alone": 4.6, "in_the_pure_crystal": 30}, "2 THz": {"by_the_defects": 19, "by_their_mass_alone": 2.0, "by_their_bonds_alone": 19, "in_the_pure_crystal": 52}, "3 THz": {"by_the_defects": 63, "by_their_mass_alone": 9.3, "by_their_bonds_alone": 62, "in_the_pure_crystal": 110}, "4 THz": {"by_the_defects": 80, "by_their_mass_alone": 32, "by_their_bonds_alone": 69, "in_the_pure_crystal": 190}}}, "lowest_resonance": "none up to 4.8 THz, below which over 90% of the pure crystal's heat is carried", "the_guest's_neighbours": [{"to": "2 O", "distance_Å": 2.06, "stretching_constant_eV_per_Å2": 3.1}, {"to": "2 O", "distance_Å": 2.09, "stretching_constant_eV_per_Å2": 2.8}, {"to": "2 O", "distance_Å": 2.12, "stretching_constant_eV_per_Å2": 1.4}], "In's_neighbours_in_the_pure_crystal": [{"to": "2 O", "distance_Å": 2.14, "stretching_constant_eV_per_Å2": 6.1}, {"to": "2 O", "distance_Å": 2.21, "stretching_constant_eV_per_Å2": 3.6}, {"to": "2 O", "distance_Å": 2.23, "stretching_constant_eV_per_Å2": 3.3}], "principal_stiffnesses_against_moving_that_atom_alone_eV_per_Å2": {"Mg": [7.7, 11.4, 12.4], "In in the pure crystal": [12.9, 16.6, 19.3]}}, "HSE06": {"mean_conductivity_at_300_K_without_free_carriers_W_per_m_K": {"pure": 12.3, "1e17 per cm³": 12.3, "1e18 per cm³": 12.3, "1e19 per cm³": 12.1, "1e20 per cm³": 10.7, "1e21 per cm³": 6.63}, "defects_per_cm3_that_lower_it_by": {"a tenth": 7.2e+19, "half": "over 1e21"}, "with_1e20_defects_per_cm3": {"fall_at_300_K_percent": 13, "added_thermal_resistivity_at_300_K_m_K_per_kW": 12, "conductivity_at_300_K_with_part_of_the_scattering_W_per_m_K": {"the change of mass alone": 11.8, "the change of the bonds alone": 10.8}, "other_conductivities_W_per_m_K": {"at 200 K": {"pure": 21.1, "with_defects": 16.8}, "at 400 K": {"pure": 8.93, "with_defects": 8.09}, "at 600 K": {"pure": 5.99, "with_defects": 5.64}, "with boundaries that limit free paths to 20 nm, at 300 K": {"pure": 3.85, "with_defects": 3.41}, "with boundaries that limit free paths to 100 nm, at 300 K": {"pure": 6.29, "with_defects": 5.39}, "with boundaries that limit free paths to 1000 nm, at 300 K": {"pure": 9.77, "with_defects": 8.36}}, "below_which_half_of_the_heat_is_carried_by_relaxation_times_at_300_K": {"frequency_THz": {"pure": 1.6}, "free_path_nm": {"pure": 130}}, "mean_scattering_rates_of_phonons_at_300_K_per_ns": {"0.5 THz": {"by_the_defects": 0.046, "by_their_mass_alone": 0.0089, "by_their_bonds_alone": 0.038, "in_the_pure_crystal": 4.2}, "1 THz": {"by_the_defects": 0.72, "by_their_mass_alone": 0.13, "by_their_bonds_alone": 0.6, "in_the_pure_crystal": 14}, "1.5 THz": {"by_the_defects": 3.7, "by_their_mass_alone": 0.63, "by_their_bonds_alone": 3.3, "in_the_pure_crystal": 32}, "2 THz": {"by_the_defects": 13, "by_their_mass_alone": 1.9, "by_their_bonds_alone": 13, "in_the_pure_crystal": 55}, "3 THz": {"by_the_defects": 66, "by_their_mass_alone": 9.1, "by_their_bonds_alone": 68, "in_the_pure_crystal": 120}, "4 THz": {"by_the_defects": 83, "by_their_mass_alone": 32, "by_their_bonds_alone": 75, "in_the_pure_crystal": 210}}}, "lowest_resonance": "none up to 4.8 THz, below which over 90% of the pure crystal's heat is carried", "the_guest's_neighbours": [{"to": "2 O", "distance_Å": 2.05, "stretching_constant_eV_per_Å2": 3.0}, {"to": "2 O", "distance_Å": 2.09, "stretching_constant_eV_per_Å2": 2.7}, {"to": "2 O", "distance_Å": 2.13, "stretching_constant_eV_per_Å2": 1.0}], "In's_neighbours_in_the_pure_crystal": [{"to": "2 O", "distance_Å": 2.13, "stretching_constant_eV_per_Å2": 5.9}, {"to": "2 O", "distance_Å": 2.21, "stretching_constant_eV_per_Å2": 3.4}, {"to": "2 O", "distance_Å": 2.22, "stretching_constant_eV_per_Å2": 3.3}], "principal_stiffnesses_against_moving_that_atom_alone_eV_per_Å2": {"Mg": [7.4, 11.3, 12.2], "In in the pure crystal": [12.9, 16.7, 19.6]}}, "PBEsol": {"mean_conductivity_at_300_K_without_free_carriers_W_per_m_K": {"pure": 12.2, "1e17 per cm³": 12.2, "1e18 per cm³": 12.2, "1e19 per cm³": 12.0, "1e20 per cm³": 10.4, "1e21 per cm³": 6.09}, "defects_per_cm3_that_lower_it_by": {"a tenth": 6e+19, "half": 1e+21}, "with_1e20_defects_per_cm3": {"fall_at_300_K_percent": 15, "added_thermal_resistivity_at_300_K_m_K_per_kW": 14, "conductivity_at_300_K_with_part_of_the_scattering_W_per_m_K": {"the change of mass alone": 11.7, "the change of the bonds alone": 10.5}, "other_conductivities_W_per_m_K": {"at 200 K": {"pure": 21.1, "with_defects": 16.2}, "at 400 K": {"pure": 8.81, "with_defects": 7.85}, "at 600 K": {"pure": 5.85, "with_defects": 5.45}, "with boundaries that limit free paths to 20 nm, at 300 K": {"pure": 3.67, "with_defects": 3.22}, "with boundaries that limit free paths to 100 nm, at 300 K": {"pure": 6.1, "with_defects": 5.14}, "with boundaries that limit free paths to 1000 nm, at 300 K": {"pure": 9.62, "with_defects": 8.02}}, "below_which_half_of_the_heat_is_carried_by_relaxation_times_at_300_K": {"frequency_THz": {"pure": 1.5}, "free_path_nm": {"pure": 130}}, "mean_scattering_rates_of_phonons_at_300_K_per_ns": {"0.5 THz": {"by_the_defects": 0.071, "by_their_mass_alone": 0.01, "by_their_bonds_alone": 0.061, "in_the_pure_crystal": 4.2}, "1 THz": {"by_the_defects": 1.1, "by_their_mass_alone": 0.15, "by_their_bonds_alone": 0.95, "in_the_pure_crystal": 14}, "1.5 THz": {"by_the_defects": 5.7, "by_their_mass_alone": 0.73, "by_their_bonds_alone": 5.4, "in_the_pure_crystal": 31}, "2 THz": {"by_the_defects": 21, "by_their_mass_alone": 2.1, "by_their_bonds_alone": 22, "in_the_pure_crystal": 56}, "3 THz": {"by_the_defects": 64, "by_their_mass_alone": 9.6, "by_their_bonds_alone": 64, "in_the_pure_crystal": 120}, "4 THz": {"by_the_defects": 79, "by_their_mass_alone": 32, "by_their_bonds_alone": 68, "in_the_pure_crystal": 190}}}, "lowest_resonance": "none up to 4.6 THz, below which over 90% of the pure crystal's heat is carried", "the_guest's_neighbours": [{"to": "2 O", "distance_Å": 2.06, "stretching_constant_eV_per_Å2": 3.1}, {"to": "2 O", "distance_Å": 2.09, "stretching_constant_eV_per_Å2": 2.8}, {"to": "2 O", "distance_Å": 2.12, "stretching_constant_eV_per_Å2": 1.4}], "In's_neighbours_in_the_pure_crystal": [{"to": "2 O", "distance_Å": 2.14, "stretching_constant_eV_per_Å2": 5.8}, {"to": "2 O", "distance_Å": 2.21, "stretching_constant_eV_per_Å2": 3.5}, {"to": "2 O", "distance_Å": 2.23, "stretching_constant_eV_per_Å2": 3.3}], "principal_stiffnesses_against_moving_that_atom_alone_eV_per_Å2": {"Mg": [7.4, 10.8, 11.6], "In in the pure crystal": [12.3, 15.7, 18.3]}}}, "agreement": "At 300 K, 1e20 of these defects per cm³ lower the mean conductivity by 15% in r²SCAN, 13% in HSE06 and 15% in PBEsol. So the methods agree closely on the added resistivity, whose largest value is 1.20 times the smallest. Beside that of the In that it replaces, the guest's mean stiffness is 36% lower in r²SCAN, 37% lower in HSE06 and 36% lower in PBEsol. In every method the change of the bonds alone scatters more than that of mass. None of them has a resonance in the range that was searched.", "structure": {"host": {"cell_in_Å": {"r²SCAN": {"a": 10.176}, "HSE06": {"a": 10.151}, "PBEsol": {"a": 10.17}}, "sites_in_r²SCAN": [["In", "8a", 0.0, 0.0, 0.0], ["In", "24d", 0.2838, 0.0, 0.25], ["O", "48e", 0.0954, 0.1402, 0.6321]], "starting_structure": "a measured one from the Crystallography Open Database"}, "the_guest's_place_in_r²SCAN_as_fractions_of_the_cell": [0.306, 0.0, 0.25], "nearby_atoms_in_r²SCAN_in_Å_from_the_guest_with_x_along_a_and_y_in_the_plane_of_a_and_b": [["Mg", 0.0, 0.0, 0.0], ["O", 0.9, -1.41, -1.2], ["O", 0.9, 1.41, 1.2], ["O", -1.95, 0.52, 0.56], ["O", -1.95, -0.51, -0.56], ["O", 0.56, 1.33, -1.56], ["O", 0.56, -1.33, 1.56], ["In", 1.97, 0.01, -2.54], ["In", 1.95, 2.52, -0.34], ["In", 1.95, -2.52, 0.34], ["In", 1.97, -0.01, 2.54], ["In", -0.48, 2.24, 2.59], ["In", -0.48, -2.24, -2.59], ["O", 3.33, 0.97, -1.11], ["O", 3.33, -0.97, 1.11]]}, "notes": {"on all the methods": ["These values are for this defect alone, spread at random, with no clusters or precipitates. The higher concentrations may be far more than the crystal can dissolve.", "A charged defect comes with free carriers or with other defects that balance its charge, and their own scattering is left out, as is any heat that carriers conduct. For a shallow dopant, the free carriers can scatter more than the dopant does.", "The charge's pull on the ions is included only within the supercell. In 16 tests in r²SCAN, carrying it on to 11 Å by Coulomb's law typically raised the added resistivity by about 10% (from −4 to +21%), so it's probably a little low here, unless other charges screen that pull. The rates at the lowest frequencies typically rose by half, and at most nearly threefold, while some others fell. In 56 more tests it moved the lowest resonance by over 10% in about a tenth, and at most by a factor of two.", "Spin–orbit coupling is left out.", "In r²SCAN, the added resistivity at 1e20 per cm³ changes by 3.1% without the finest mesh of wavevectors, by relaxation times, and by 0.91% if the second neighbours' own force constants come from the strain alone.", "The pure crystal's own force constants and scattering rates were calculated once beforehand, in 3,267 core-hours, which the runs below leave out.", "VASP prints its BRMIX warning once in a charged cell's first, rough run, since that starts from neutral atoms' density. That one is harmless."]}, "run_times": ["r²SCAN relaxation in VASP (80 atoms): 740 s on 16 vCPUs (AMD EPYC).", "r²SCAN force constants in VASP, 3 runs (80 atoms): 2,296 to 3,004 s each on 16 vCPUs (AMD EPYC).", "the change in the force constants, and the supercell's stability, 5 runs: 2 to 3 s each on 4 vCPUs (AMD EPYC, Intel Xeon).", "r²SCAN relaxation in VASP (160 atoms): 1,434 s on 32 vCPUs (Intel Xeon).", "r²SCAN force constants in VASP, 9 runs (160 atoms): 1,412 to 3,797 s each on 32 vCPUs (AMD EPYC, Intel Xeon).", "the T-matrix, and the Boltzmann equation in phono3py, 3 runs: 285 to 350 s each on 16 vCPUs (AMD EPYC, Intel Xeon).", "the scattering's phase shifts, for any resonances, 3 runs: 81 to 113 s each on 16 vCPUs (Intel Xeon).", "HSE06 relaxation in VASP (80 atoms): 1,119 s on 32 vCPUs (AMD EPYC).", "HSE06 force constants in VASP, 7 runs (80 atoms): 1,206 to 2,202 s each on 32 vCPUs (AMD EPYC, Intel Xeon).", "PBEsol relaxation in VASP (80 atoms): 241 s on 16 vCPUs (AMD EPYC).", "PBEsol force constants in VASP (80 atoms): 2,282 s on 16 vCPUs (Intel Xeon)."]}